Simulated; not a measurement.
{"formula": "Ir2CuSn4", "space_group": "R-3m", "property": "orbital make-up of the electronic states", "method": {"name": "r²SCAN, with Löwdin's projections of the states", "program": "our DFT code", "known_error": "In our tests on 61 crystals, our DFT code and VASP agreed within 0.05 eV on a centre and 1 point on a share nine times in ten, but another choice of orbitals often changes a share by 10 to 60% of itself, and typically moves a centre by 0.1 eV, or by 0.3 for an early metal's d and 0.7 for a metal's p."}, "notes": ["Our DFT code projects the states on free atoms' orbitals, made orthogonal by Löwdin's method, and our own script averages over energy, so counts and shares are approximate.", "A shell's centre is the mean energy of the middle 80% of its filled states, over all its element's atoms, and its marks are the means around their 10% and 90% points. Its count includes its share of the bonds, so a formally empty shell has one too.", "Energies are from the Fermi level, and states are counted down to −12 eV, or −17 for Sn 5s and Sn 5p. A shell may have gaps between its marks, so its centre is a mean and needn't be a level. Weight in a distant band can pull a mark far out, and the centre too.", "Densities of states are of both spins, and are converged to about 5%, except beside narrow peaks and in dips. Those at the Fermi level are averaged over about 0.1 eV, so beside a steep edge they take in its tail.", "The rest of the states lies in shells that aren't named, such as most elements' outer s, or in no orbital, as between the atoms. Most metals' empty p shells aren't projected on, so their neighbours' counts and shares take in part of that weight.", "These states are calculated without spin–orbit coupling, which would split Ir 5d and Sn 5p."], "structure": {"cell": {"a": 4.247, "c": 27.265}, "sites": [["Ir", "6c", 0, 0, 0.0953], ["Cu", "3a", 0, 0, 0], ["Sn", "6c", 0, 0, 0.1996], ["Sn", "6c", 0, 0, 0.3828]], "relaxed_in": "r²SCAN", "starting_structure": "a calculated one from the Alexandria database"}, "values": {"filled_shells": {"Ir 5d": {"electrons_per_atom": 8.2, "centre_eV": -2.77, "lower_mark_eV": -5.1, "upper_mark_eV": -1.1}, "Cu 3d": {"electrons_per_atom": 9.7, "centre_eV": -3.19, "lower_mark_eV": -4.2, "upper_mark_eV": -2.0}, "Sn 5s": {"electrons_per_atom": 1.4, "centre_eV": -7.62, "lower_mark_eV": -10.2, "upper_mark_eV": -2.6}, "Sn 5p": {"electrons_per_atom": 2.5, "centre_eV": -3.64, "lower_mark_eV": -7.8, "upper_mark_eV": -0.6}}, "states_at_the_fermi_level_per_eV_per_atom": 0.37, "mean_states_per_eV_per_atom_in_ranges_from_the_fermi_level": {"−1.5 to 0 eV": 0.53, "−0.3 to 0 eV": 0.4, "0 to 0.3 eV": 0.36, "0 to 1.5 eV": 0.35}, "shares_at_the_fermi_level_percent": {"Sn 5p": 48, "Ir 5d": 31, "Sn 5s": 9, "Cu 3d": 4, "the rest": 7}, "states_at_the_fermi_level_per_eV_per_atom_of_its_element": {"Ir 5d": 0.41, "Cu 3d": 0.12, "Sn 5s": 0.059, "Sn 5p": 0.32}}, "ground_state": {"method": "r²SCAN", "program": "our DFT code", "energy_above_hull_meV_per_atom": 64, "magnetic_order": "none"}, "notes_on_the_results": {"notes": ["Within 1.5 eV of the Fermi level the density of states, per eV and atom and averaged over about 0.1 eV, is highest (0.60) at −0.40 eV. Within 1.5 eV of the Fermi level it is lowest (0.26) at the upper end of that range."]}, "run_times": {"this_property": ["Our DFT code, r²SCAN single point with density of states (7 atoms, 10×10×10 k-mesh, 18×18×18 k-mesh for the density of states): 28 s on 16 vCPUs (AMD EPYC)."]}}